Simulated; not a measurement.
{"formula": "Cs2CdZnF6", "space_group": "Fm-3m", "property": "electric field gradients and quadrupole couplings", "method": {"name": "r²SCAN", "program": "dft", "known_error": "In our tests on 74 crystals, 83 quadrupole couplings of various elements lay typically 10% from the measured ones, and within 25% four times in five, though small ones can be far off."}, "notes": ["The gradients are for atoms at rest. Vzz is the tensor's principal value of largest size.", "The remaining notes are on the crystal's structure and ground state.", "The gap of a halide in r²SCAN is typically 25 to 35% too narrow, by our tests."], "structure": {"cell": {"a": 8.674}, "sites": [["Cs", "8c", 0.25, 0.25, 0.25], ["Cd", "4a", 0, 0, 0], ["Zn", "4b", 0.5, 0.5, 0.5], ["F", "24e", 0.2613, 0, 0]], "relaxed_in": "r²SCAN", "starting_structure": "a calculated one from the Alexandria database"}, "values": {"sites": {"Cs": {"Vzz_1e21_V_per_m2": 0.0}, "Cd": {"Vzz_1e21_V_per_m2": 0.0}, "Zn": {"Vzz_1e21_V_per_m2": 0.0}, "F": {"Vzz_1e21_V_per_m2": 10.0, "asymmetry": 0.0, "Vzz_axis": "along ⟨100⟩ (along its bonds to Cd and Zn)"}}}, "ground_state": {"method": "r²SCAN", "program": "dft", "energy_above_hull_meV_per_atom": 7, "magnetic_order": "none"}, "notes_on_the_results": {"notes": ["Among the atoms of F, Vzz lies along 3 different directions.", "By Löwdin's projections, F's p orbital along the axis of Vzz holds 1.85 electrons, and the two across it 1.92 each on average. These counts move charge from anions to cations, so they compare only between sites with like neighbours, and to about 0.03 electron. In our tests an imbalance of under 0.2 electron followed the gradient poorly."]}, "run_times": {"this_property": ["r²SCAN single point with electric field gradients (10 atoms, 6×6×6 k-mesh): 7 s on 4 vCPUs (Intel Xeon).", "r²SCAN single point (10 atoms, 6×6×6 k-mesh): 6 s on 4 vCPUs (Intel Xeon).", "Together these used 52 vCPU-seconds."]}}